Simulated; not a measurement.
{"formula": "HfPd3", "space_group": "P6_3/mmc", "property": "Seebeck coefficient against doping and temperature", "of": {"carriers": "holes"}, "method": {"name": "Boltzmann equation at a constant relaxation time, on HSE06's bands with spin–orbit coupling, as our own script fitted them to its levels and r²SCAN's", "program": "The DFT code and BoltzTraP2 26.3.1", "known_error": "In our tests on five undoped semimetals at 300 K, it had the wrong sign in two, and missed the measured coefficients by 8 to 79 μV/K, while it gave another, Fe₂VAl, a false gap of about 1 eV. In later tests with the DFT code on ScAs and WSi₂, whose bands overlap by over 1 eV, it had the right signs, and missed their small coefficients by up to 7 μV/K. Our only test on a doped crystal whose bands overlap by over 0.1 eV in r²SCAN was Cu₃SbSe₄, which is really a semiconductor, and there it missed measured coefficients by up to 370 μV/K. Our checks add no k-points between the lines that a note describes, so a value can occasionally be off by several times what they show, above all where many bands cross near an edge, as in a supercell."}, "notes": ["Each mass is that of one parabolic band with as many holes and the same conductivity or Seebeck coefficient. Those are of the holes alone, and count the undoped crystal's own among them.", "The values without an axis are for grains of all orientations side by side.", "While one sign of carrier conducts, the coefficient depends on how the relaxation time changes with energy, and not on its length. The second set of values has scattering in proportion to the density of states, which in doped crystals missed measurements by more, nearly always falling short, and sometimes had the wrong sign. Among undoped semimetals it had the measured sign in CoSi, NbP, NbAs, TaAs and ScAs, but on r²SCAN's bands not in Fe₂VAl.", "Doping only moves the Fermi level in the static crystal's bands, which is crude at 10²¹ per cm³. Phonon drag and polarons are left out, and whether the crystal can be so doped or so heated isn't calculated."], "caution": "Some of these results are doubtful; see the notes after them.", "structure": {"cell": {"a": 5.62, "c": 9.228}, "sites": [["Hf", "2a", 0, 0, 0], ["Hf", "2c", "1/3", "2/3", 0.25], ["Pd", "6g", 0.5, 0, 0], ["Pd", "6h", 0.8309, 0.6618, 0.25]], "relaxed_in": "r²SCAN", "starting_structure": "a measured one from the Crystallography Open Database"}, "values": {"net_doping_per_cm3": [1e+18, 1e+19, 1e+20, 1e+21], "seebeck_coefficient_microvolt_per_K": {"300 K": [1, 1, 1, 2], "600 K": [3, 3, 3, 3], "900 K": [6, 6, 6, 6]}, "seebeck_coefficient_with_scattering_by_density_of_states_microvolt_per_K": {"300 K": [6, 6, 6, 9], "600 K": [13, 13, 13, 14], "900 K": [19, 19, 19, 18]}, "seebeck_coefficient_by_axis_microvolt_per_K": {"a": {"300 K": [5, 5, 5, 4], "600 K": [10, 10, 10, 8], "900 K": [15, 15, 15, 13]}, "c": {"300 K": [-4, -4, -4, -2], "600 K": [-7, -7, -6, -4], "900 K": [-7, -7, -7, -6]}}, "conductivity_over_relaxation_time_1e18_per_ohm_m_s": {"300 K": [180, 180, 180, 190], "600 K": [180, 180, 180, 190], "900 K": [180, 180, 180, 190]}, "conductivity_over_relaxation_time_by_axis_1e18_per_ohm_m_s": {"a": {"300 K": [160, 160, 160, 180], "600 K": [160, 160, 160, 180], "900 K": [160, 160, 160, 180]}, "c": {"300 K": [230, 230, 230, 220], "600 K": [230, 230, 230, 220], "900 K": [230, 230, 230, 220]}}, "undoped_seebeck_coefficient_microvolt_per_K": {"300 K": 1, "600 K": 3, "900 K": 6}, "undoped_seebeck_coefficient_with_scattering_by_density_of_states_microvolt_per_K": {"300 K": 6, "600 K": 13, "900 K": 19}, "undoped_seebeck_coefficient_by_axis_microvolt_per_K": {"a": {"300 K": 5, "600 K": 10, "900 K": 15}, "c": {"300 K": -4, "600 K": -7, "900 K": -7}}, "undoped_conductivity_over_relaxation_time_1e18_per_ohm_m_s": {"300 K": 180, "600 K": 180, "900 K": 180}, "undoped_conductivity_over_relaxation_time_by_axis_1e18_per_ohm_m_s": {"a": {"300 K": 160, "600 K": 160, "900 K": 160}, "c": {"300 K": 230, "600 K": 230, "900 K": 230}}, "undoped_carriers_of_each_sign_per_cm3": {"300 K": 1.3e+21, "600 K": 1.3e+21, "900 K": 1.4e+21}, "fermi_level_below_the_valence_band_top_eV": {"300 K": [0.92, 0.92, 0.93, 1.06], "600 K": [0.92, 0.92, 0.94, 1.06], "900 K": [0.93, 0.93, 0.94, 1.06]}, "conductivity_mass_in_electron_masses": {"300 K": [0.3, 0.3, 0.3, 0.33], "600 K": [0.3, 0.31, 0.31, 0.33], "900 K": [0.31, 0.31, 0.31, 0.34]}, "seebeck_mass_in_electron_masses": {"300 K": [0.44, 0.44, 0.46, 0.5], "600 K": [0.46, 0.46, 0.46, 0.47], "900 K": [0.46, 0.46, 0.46, 0.46]}, "highest_power_factor_over_relaxation_time_1e10_W_per_m_K2_s": {"300 K": null, "600 K": null, "900 K": 0.63}, "doping_at_that_power_factor_per_cm3": {"300 K": null, "600 K": null, "900 K": 1e+21}, "seebeck_coefficient_at_that_power_factor_microvolt_per_K": {"300 K": null, "600 K": null, "900 K": 6}, "overlap_of_these_bands_eV": 1.39}, "ground_state": {"method": "r²SCAN", "program": "dft", "energy_above_hull_meV_per_atom": 0, "magnetic_order": "none"}, "notes_on_the_results": {"notes": ["The bands are r²SCAN's, corrected by a fit to HSE06's own levels at 48 k-points. Near the edges the fit misses a point that is left out of it by about 6 meV, on average.", "The bands have an overlap of 1.39 eV. A narrow gap or an overlap can change much with the method, and these results with it. HSE06 was made self-consistent on a thin k-mesh, which can widen a narrow gap by about 0.05 eV.", "Within 0.3 eV of their top, the valence bands have maxima at a point near k = (0, 0, 0.15) (2 valleys). Here k is in the reciprocal axes of the conventional cell. Valleys with a barrier of under 15 meV between them count as one. Where two bands cross, the interpolation can make the crossing look like a valley.", "The sums count the calculated bands' states within 1.2 eV of the band edges, with BoltzTraP2's limit on the Fermi function's argument (fd._FD_XMAX) set to 60. For the second set, our script finds the mean squared velocity at each energy in bins of 0.005 meV, on up to eight randomly shifted k-meshes.", "BoltzTraP2 interpolated the bands from 2,819 k-points that symmetry leaves distinct, and misses further points in and around the overlap by about 2 meV. The crystal's lattice planes lie up to 9.2 Å apart, so each k-point near a band edge was put on a line of 16 across the zone, at right angles to those planes. As a check, the sums were repeated with lines of half as many, and with a Fourier series that is smoother from one line to the next, and on a coarser mesh of the interpolated bands, each time with other random shifts. That changes the given tables of Seebeck coefficients and conductivities by 1% or less, with a coefficient's size taken as at least 86 μV/K and at most 500. Any that it changes by over 5%, or doesn't give, is null, as is an axis's coefficient wherever its conductivity is. So is any mass or power factor that rests on one, or itself changes by over 10%, or whose best doping isn't settled.", "If the real crystal has a gap, even HSE06 may leave it too narrow or closed, since the structure was relaxed without one, which can move the bonds that set it.", "The undoped crystal's own electrons and holes change the coefficient by 10 μV/K or more up to 10²¹ per cm³ at 300 K, up to 10²¹ at 600 K and up to 10²¹ at 900 K, and the second set's often at heavier doping and lower temperature too. Those values hang on the overlap, and on giving electrons and holes the same relaxation time.", "The undoped values hang on the overlap, and the coefficient above all on the assumption that electrons and holes have the same relaxation time.", "The highest power factor is sought among the dopings of 10¹⁷ to 10²¹ per cm³ that give the coefficient the carriers' own sign, and leave the Fermi level within 0.5 eV of the overlap. At 900 K it is still rising at one of those limits. At 900 K its coefficient is under 100 μV/K in size, so the carriers' own conduction of heat would leave a poor thermoelectric."]}, "run_times": {"this_property": ["r²SCAN+SOC single point with band energies, 18 runs (16 atoms, 320 k-points): from 22 s (bands at 6 k-points) to 1.9 min (bands at 44 k-points) on 16 vCPUs, summing to 24 min.", "Gaussian-process model of a hybrid's correction to the bands, 4 runs: 2 s each on 4 vCPUs (AMD EPYC), summing to 8 s.", "HSE06+SOC single point with band energies, 7 runs (16 atoms, 18 k-points, bands at 6 k-points, light settings): 83 s to 3.8 min each on 32 vCPUs, summing to 18 min.", "r²SCAN+SOC single point with band energies, 47 runs (16 atoms, 320 k-points): from 62 s to 6.0 min (both of those: bands at 47 k-points) on 16 vCPUs (Intel Xeon), summing to 1.9 h.", "BoltzTraP2, band interpolation and Boltzmann transport, 4 runs (16 atoms, 28 bands): from 1.7 min to 3.5 min (both of those: 2,819 irreducible k-points) on 4 vCPUs (AMD EPYC), summing to 10 min.", "BoltzTraP2, band interpolation and search for valleys (16 atoms, 28 bands, 611 irreducible k-points): 14 s on 4 vCPUs (AMD EPYC).", "Together these used 47 vCPU-hours."]}}